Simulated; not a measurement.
{"formula": "NaZnZr2F11", "space_group": "C2/m", "property": "relaxed structure and formation energy", "method": {"name": "r²SCAN", "program": "dft", "known_error": "On oxides and halides in our tests, it missed measured formation enthalpies by 0.07 eV per atom and volumes by 1% on average. Its competing phases and elements may have used any of our builds. Put on one zero, their energies agreed within 0.13 meV per atom in nine of ten, but about one magnetic run in fifty ended in another state."}, "notes": ["The hull is built from a list of measured and predicted phases of these elements, in the same method. Most of those were relaxed by a learned potential and then loosely by DFT, which in a few left the potential's cell as it was.", "In our tests the cohesive energies of 22 transition metals missed by 0.4 eV per atom on average, and a compound carries its elements' errors in proportion.", "A label such as F1 counts that element's sites, in the structure's order.", "The formation energy is relative to bcc Na, hcp Zn, ω-Zr (lower in r²SCAN than its usual form) and F₂ molecules.", "Our list of phases has no other structure of this formula, so none was compared.", "The gap of a halide in r²SCAN is typically 25 to 35% too narrow, by our tests."], "caution": "Some of these results are doubtful; see the notes after them.", "structure": {"cell": {"a": 9.111, "b": 6.712, "c": 7.77, "beta": 116.36}, "sites": [["Na", "2a", 0, 0, 0], ["Zn", "2c", 0, 0, 0.5], ["Zr", "4i", 0.4935, 0, 0.764], ["F", "2d", 0, 0.5, 0.5], ["F", "4g", 0, 0.3277, 0], ["F", "4i", 0.2456, 0, 0.6506], ["F", "4i", 0.2673, 0, 0.1068], ["F", "8j", 0.0171, 0.2043, 0.3133]], "relaxed_in": "r²SCAN", "before_relaxation": {"source": "a measured one from the Crystallography Open Database", "space_group": "C2/m", "cell": {"a": 9.025, "b": 6.695, "c": 7.721, "beta": 116.18}, "sites": [["Na", "2a", 0, 0, 0], ["Zn", "2c", 0, 0, 0.5], ["Zr", "4i", 0.4947, 0, 0.7638], ["F", "2d", 0, 0.5, 0.5], ["F", "4g", 0, 0.3293, 0], ["F", "4i", 0.2472, 0, 0.6498], ["F", "4i", 0.267, 0, 0.1089], ["F", "8j", 0.0159, 0.2061, 0.3138]]}}, "values": {"formation_energy_eV_per_atom": -3.637, "energy_above_hull_meV_per_atom": 4, "cohesive_energy_eV_per_atom": 5.21, "band_gap_eV": 6.41, "gap_is_direct": false, "least_direct_gap_eV": 6.45, "density_g_per_cm3": 3.74, "volume_Å3_per_atom": 14.19, "magnetic_order": "none", "dimensions_of_bonding": 3, "is_polar": false, "nearest_neighbours_Å": {"Zr–F": 1.95, "Zn–F": 2.01, "Na–F": 2.2}, "neighbours": {"Na": "8 F (4 at 2.20 and 4 at 2.74 Å) [distorted NaF₈ hexagonal bipyramid]", "Zn": "6 F (2 at 2.01 and 4 at 2.05 Å) [ZnF₆ octahedron, angles 84 to 96°]", "Zr": "7 F at 1.95 to 2.15 Å [ZrF₇ pentagonal bipyramid]", "F1": "2 Zr at 2.08 Å (180° apart)", "F2": "2 Zr at 2.15 Å and 1 Na at 2.20 Å", "F3": "1 Zn at 2.01 Å and 1 Zr at 2.03 Å (Zn–F–Zr 172°)", "F4": "1 Zr at 1.95 Å and 1 Na at 2.20 Å", "F5": "1 Zn at 2.05 Å, 1 Zr at 2.06 Å (Zn–F–Zr 147°) and 1 Na at 2.74 Å"}, "shortest_distances_of_other_pairs_Å": {"Zr–Zr": 3.62, "Na–Zr": 3.81, "Na–Zn": 3.88, "Zn–Zr": 3.95}, "lowest_mixture_of_other_formulas": [{"formula": "Na7Zr6F31", "space_group": "R3", "share_of_atoms": 0.419, "formation_energy_eV_per_atom": -3.775, "structure_is_from": "the Materials Project"}, {"formula": "ZrF4", "space_group": "P2_1/c", "share_of_atoms": 0.381, "formation_energy_eV_per_atom": -4.045, "structure_is_from": "the Materials Project"}, {"formula": "ZnF2", "space_group": "P4_2/mnm", "share_of_atoms": 0.2, "formation_energy_eV_per_atom": -2.591, "structure_is_from": "the Materials Project"}], "energy_above_that_mixture_meV_per_atom": 4}, "measured": ["Measured at 293 K: a = 9.025 Å, b = 6.695 Å, c = 7.721 Å and β = 116.18° (doi:10.1107/S0108270195006081; COD 2004079). The relaxed volume is 1.7% larger. In the measured cell, the relaxed fractional coordinates put every atom within 0.02 Å of its measured place.", "Measured: volume 13.96 Å³/atom (293 K, diffraction)."], "notes_on_the_results": {"notes": ["A learned potential took the relaxation's first steps, and DFT finished it. Its relaxation looked for no distortion of lower symmetry, except any that an order of spins or orbitals brings. A separate calculation of its harmonic phonons, in the same method, gave an imaginary mode. That may mean that the crystal would distort at 0 K. These values are for the structure as given.", "Through its 8 F, Na shares edges with 2 Zn and 4 Zr, and corners with 2 Zr. Through its 6 F, Zn shares edges with 2 Na, and corners with 6 Zr. Through its 7 F, Zr shares edges with 2 Na and 1 Zr, and corners with 1 Na, 3 Zn and 1 Zr.", "The relaxed crystal is itself among the listed phases, one from the Materials Project, and the Materials Project or the COD lists a sample in its space group.", "No moments survive from a start with parallel spins.", "The band gap is indirect, from the zone-boundary point k = (1, 0, −0.5) to the zone-boundary point k = (1, 0, 0). The least direct gap lies at the zone-boundary point k = (1, 0, 0). Here k is in the reciprocal axes of the conventional cell."]}, "run_times": {"relaxation_and_ground_state": ["r²SCAN single point (15 atoms, 48 k-points, spin-polarised): 10 s on 4 vCPUs (AMD EPYC).", "r²SCAN single point (15 atoms, 192 k-points): 10 s on 16 vCPUs (AMD EPYC).", "r²SCAN relaxation (15 atoms, 48 k-points, 5 steps): 7 s on 16 vCPUs (AMD EPYC).", "r²SCAN single point with band energies (15 atoms, 48 k-points, bands at 100 k-points): 11 s on 16 vCPUs (AMD EPYC).", "r²SCAN single point with band energies (15 atoms, 48 k-points, bands at 49 k-points): 15 s on 4 vCPUs (AMD EPYC).", "Together these used 9.1 vCPU-minutes."]}}